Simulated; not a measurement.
{"formula": "Ac2NpO5", "space_group": "C2/c", "property": "Bader charges", "method": {"name": "r²SCAN+U (U = 1 eV on Np), with Bader's analysis of the density", "program": "our DFT code", "known_error": "In our tests on over 100 crystals, our DFT code's and VASP's mean charges of an element differed by 0.01 e in the median, and by about 0.3 e at most, in perchlorates, where our DFT code's match a calculation with all the electrons."}, "notes": ["A Bader charge is not an oxidation state: in a salt it's usually smaller, and in an alloy it also counts how the atoms share the space.", "Our own script averages the atoms' charges, and gives any maximum of the density on a bond between two like atoms of a non-metal or metalloid to those atoms.", "The values leave out spin–orbit coupling.", "The remaining notes are on the crystal's structure and ground state.", "The ground state's moments on neptunium are the spins alone, without the orbital moments that spin–orbit coupling brings. The real moments on neptunium, and their order, may be quite different, or they may vanish.", "With spin–orbit coupling a gap in r²SCAN+U is usually too narrow, so it needn't be nearer the real one than the gap without.", "r²SCAN+U can choose the wrong magnetic order, or give one to a crystal that really has none."], "caution": "The crystal's structure or ground state is in some doubt; see the notes after the results.", "values": {"mean_charges_e": {"Ac": 2.25, "Np": 2.47, "O": -1.39}, "mean_basin_volumes_Å3": {"Ac": 22.8, "Np": 17.4, "O": 15.9}}, "structure": {"cell": {"a": 12.472, "b": 5.895, "c": 8.261, "beta": 110.19}, "sites": [["Ac", "8f", 0.1719, 0.4726, 0.333], ["Np", "4a", 0, 0, 0], ["O", "4e", 0, 0.1672, 0.25], ["O", "8f", 0.14, 0.2416, 0.0354], ["O", "8f", 0.1532, 0.2473, 0.6029]], "relaxed_in": "r²SCAN+U (U = 1 eV on Np)", "starting_structure": "a calculated one from the Alexandria database"}, "ground_state": {"method": "r²SCAN+U", "program": "our DFT code", "energy_above_hull_meV_per_atom": 38, "magnetic_order": "ferromagnetic", "kind_of_order_is_decided_in_this_method": false}, "notes_on_the_results": {"notes": ["The remaining notes are on the crystal's structure and ground state.", "The magnetic order is undecided, since the lowest states are too close to rank with confidence.", "The gap depends on the order: in r²SCAN+U and on the same k-points, another state, with opposed spins and no net moment, has a gap that is 0.07 eV wider."]}, "run_times": {"this_property": ["Our DFT code, r²SCAN+U single point with Bader charges (16 atoms, 240 k-points, spin-polarised): 94 s on 16 vCPUs (Intel Xeon)."]}}